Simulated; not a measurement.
{"formula": "Ni3Au2In2", "space_group": "R-3m", "property": "orbital make-up of the electronic states", "method": {"name": "r²SCAN, with Löwdin's projections of the states", "program": "our DFT code", "known_error": "In our tests on 61 crystals, our DFT code and VASP agreed within 0.05 eV on a centre and 1 point on a share nine times in ten, but another choice of orbitals often changes a share by 10 to 60% of itself, and typically moves a centre by 0.1 eV, or by 0.3 for an early metal's d and 0.7 for a metal's p."}, "notes": ["Our DFT code projects the states on free atoms' orbitals, made orthogonal by Löwdin's method, and our own script averages over energy, so counts and shares are approximate.", "A shell's centre is the mean energy of the middle 80% of its filled states, over all its element's atoms, and its marks are the means around their 10% and 90% points. Its count includes its share of the bonds, so a formally empty shell has one too.", "Energies are from the Fermi level, and states are counted down to −12 eV, or −17 for In 5s and In 5p. A shell may have gaps between its marks, so its centre is a mean and needn't be a level. Weight in a distant band can pull a mark far out, and the centre too.", "Densities of states are of both spins, and are converged to about 5%, except beside narrow peaks and in dips. Those at the Fermi level are averaged over about 0.1 eV, so beside a steep edge they take in its tail.", "The rest of the states lies in shells that aren't named, such as most elements' outer s, or in no orbital, as between the atoms. Most metals' empty p shells aren't projected on, so their neighbours' counts and shares take in part of that weight.", "These states are calculated without spin–orbit coupling, which would split Au 5d and In 5p."], "values": {"filled_shells": {"Ni 3d": {"electrons_per_atom": 9.0, "centre_eV": -1.46, "lower_mark_eV": -3.1, "upper_mark_eV": -0.7}, "Au 5d": {"electrons_per_atom": 9.7, "centre_eV": -4.68, "lower_mark_eV": -5.9, "upper_mark_eV": -2.5}, "In 5s": {"electrons_per_atom": 1.3, "centre_eV": -6.36, "lower_mark_eV": -9.0, "upper_mark_eV": -2.3}, "In 5p": {"electrons_per_atom": 2.4, "centre_eV": -3.87, "lower_mark_eV": -7.4, "upper_mark_eV": -1.0}}, "states_at_the_fermi_level_per_eV_per_atom": 0.55, "mean_states_per_eV_per_atom_in_ranges_from_the_fermi_level": {"−1.5 to 0 eV": 1.73, "−0.3 to 0 eV": 0.64, "0 to 0.3 eV": 0.49, "0 to 1.5 eV": 0.35}, "shares_at_the_fermi_level_percent": {"Ni 3d": 54, "In 5p": 19, "Au 5d": 6, "In 5s": 5, "the rest": 16}, "states_at_the_fermi_level_per_eV_per_atom_of_its_element": {"Ni 3d": 0.69, "Au 5d": 0.12, "In 5s": 0.095, "In 5p": 0.36}}, "structure": {"cell": {"a": 4.342, "c": 20.233}, "sites": [["Ni", "3a", 0, 0, 0], ["Ni", "6c", 0, 0, 0.2589], ["Au", "6c", 0, 0, 0.1301], ["In", "6c", 0, 0, 0.3897]], "relaxed_in": "r²SCAN", "starting_structure": "a calculated one from the Alexandria database"}, "ground_state": {"method": "r²SCAN", "program": "our DFT code", "energy_above_hull_meV_per_atom": 108, "magnetic_order": "none"}, "notes_on_the_results": {"notes": ["Within 1.5 eV of the Fermi level the density of states, per eV and atom and averaged over about 0.1 eV, is highest (3.66) at −1.25 eV. It stays above half of that from −1.48 to −0.88 eV. Within 1.5 eV of the Fermi level it is lowest (0.23) at +1.45 eV."]}, "run_times": {"this_property": ["Our DFT code, r²SCAN single point with density of states (7 atoms, 10×10×10 k-mesh, 18×18×18 k-mesh for the density of states): 18 s on 16 vCPUs (AMD EPYC)."]}}